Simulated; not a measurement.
{"formula": "Cu2CrCl6", "space_group": "P-1", "property": "altermagnetism and spin splitting", "method": {"name": "r²SCAN+U+rVV10 (U = 3 eV on Cu and 1 eV on Cr)", "program": "dft", "known_error": "Its classing of a given order agreed with a second analysis for all 137 antiferromagnets in our tests, so it is as sure as the calculated order and structure."}, "notes": ["These values belong to the calculated collinear order, which may well not be the real one, and another order would have others.", "In the calculated order, spins are opposed in all of the Cr–Cr pairs at 6.01 Å and in none at 6.29 Å. The real crystal's pattern can be another.", "The remaining notes are on the crystal's structure and ground state.", "r²SCAN+U+rVV10 can choose the wrong magnetic order, or give one to a crystal that really has none."], "caution": "The crystal's structure or ground state is in some doubt; see the notes after the results.", "values": {"is_altermagnet": false, "largest_spin_moment_within_a_sphere_μB": 2.72}, "structure": {"cell": {"a": 6.01, "b": 6.016, "c": 6.65, "alpha": 116.55, "beta": 90.67, "gamma": 116.93}, "sites": [["Cu", "2i", 0.3294, 0.6715, 0.0001], ["Cr", "1a", 0, 0, 0], ["Cl", "2i", 0.1006, 0.8567, 0.2454], ["Cl", "2i", 0.2282, 0.8223, 0.757], ["Cl", "2i", 0.3882, 0.4611, 0.2161]], "relaxed_in": "r²SCAN+U+rVV10 (U = 3 eV on Cu and 1 eV on Cr)", "starting_structure": "a calculated one, made by putting other elements into a structure from the Materials Project or the Crystallography Open Database and relaxing it with the learned potential PET-OMat"}, "ground_state": {"method": "r²SCAN+U+rVV10", "program": "dft", "energy_above_hull_meV_per_atom": 23, "magnetic_order": "antiferromagnetic", "kind_of_order_is_decided_in_this_method": false}, "notes_on_the_results": {"notes": ["It isn't an altermagnet, since a translation takes one spin's atoms to the other's, which makes the two spins' bands the same at every k-point. None of the orders that were searched is one.", "The remaining notes are on the crystal's structure and ground state.", "The crystal's relaxation began in space group R-3 with 9 atoms in the primitive cell, and didn't keep that symmetry.", "The magnetic order is undecided, since the lowest states are too close to rank with confidence.", "The crystal comes out as a metal with its U, which suits insulators: a U favours moments, and an order of charges or orbitals that would open a gap can be missed."]}}